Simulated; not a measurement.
{"formula": "BaSrPd4", "space_group": "F-43m", "property": "electric field gradients and quadrupole couplings", "method": {"name": "r²SCAN", "program": "our DFT code", "known_error": "In our tests on 74 crystals, 83 quadrupole couplings of various elements lay typically 10% from the measured ones, and within 25% four times in five, though small ones can be far off."}, "notes": ["The gradients are for atoms at rest. Vzz is the tensor's principal value of largest size. A coupling is the size of eQVzz/h, for the isotope's tabulated quadrupole moment Q (Stone, IAEA, INDC(NDS)-0833, 2021).", "The gradient at Pd is what is left of large parts that cancel. In our repeats of gradients over 0.3 × 10²¹ V/m² that passed our other checks, our DFT code's and VASP's sizes differed by over a quarter at 3 of 36 sites of Pd and 12 of 55 of Pt."], "structure": {"cell": {"a": 7.939}, "sites": [["Ba", "4a", 0, 0, 0], ["Sr", "4c", 0.25, 0.25, 0.25], ["Pd", "16e", 0.6247, 0.6247, 0.6247]], "relaxed_in": "r²SCAN", "starting_structure": "a calculated one from the Alexandria database"}, "values": {"sites": {"Ba": {"Vzz_1e21_V_per_m2": 0.0}, "Sr": {"Vzz_1e21_V_per_m2": 0.0}, "Pd": {"Vzz_1e21_V_per_m2": -13.7, "asymmetry": 0.0, "Vzz_axis": "along ⟨111⟩", "isotope": "105Pd", "quadrupole_coupling_size_MHz": 219, "highest_NQR_line_MHz": 65.8}}}, "ground_state": {"method": "r²SCAN", "program": "our DFT code", "energy_above_hull_meV_per_atom": 15, "magnetic_order": "none"}, "notes_on_the_results": {"notes": ["Among the atoms of Pd, Vzz lies along 4 different directions.", "By Löwdin's projections, Pd's d orbitals hold 9.40 electrons, and dxy + dx²−y² − (dxz + dyz)/2 − dz² is +0.07, with z along the axis of Vzz. These counts move charge from anions to cations, so they compare only between sites with like neighbours, and to about 0.03 electron. A positive imbalance makes Vzz more positive, but uneven p orbitals, which aren't counted, often outweigh it."]}, "run_times": {"this_property": ["Our DFT code, r²SCAN single point with electric field gradients, 2 runs (6 atoms): 15 s (12×12×12 k-mesh) and 29 s (15×15×15 k-mesh) on 4 vCPUs.", "Our DFT code, r²SCAN single point (6 atoms, 9×9×9 k-mesh): 13 s on 4 vCPUs (Intel Xeon).", "Together these used 3.8 vCPU-minutes."]}}